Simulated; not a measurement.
{"series": "A free film of β (C2/m) Ga2O3 with (001) faces, 6 layers of cations thick, in a 2×1 cell, at its crystal's own lattice, with n × (H2O taken up) on each face of the cell", "what_changes": "the number n", "about": "These values are gathered from the members' own records, and the series may have further members that aren't given here. A pair of members is compared in the methods that have both. The methods disagree on it if two put it in opposite orders, each by more than any stated margin, and it's otherwise too close to tell if one is within that margin. Signs are counted likewise. A percentage is null where the mean size is within the margin. Agreement between methods doesn't show that they're right.", "quantities": [{"quantity": "the mean surface energy of its two faces, against free H2O at 0 K, in J/m²", "methods_and_checks": ["Single points, in VASP unless another code is named, on r²SCAN+rVV10 structures that the learned potential PET-MAD searched, at 0 K with static nuclei. One-shot HSE06 is HSE06's energy and levels on r²SCAN+rVV10's orbitals, without self-consistency. r²SCAN+rVV10's adsorption energies of water, with no vibrations, against 10 heats measured on oxides' powders: 39% off on average (our mark is 25%), and 10 are too large in size; the changes between them are 59% off (mark 50%), and 26 of 33 go the right way. This missed our marks. r²SCAN+rVV10's adsorption energies of water and ammonia, with no vibrations, against 6 from thermal desorption off single faces of TiO2 and MgO: 24% off on average (our mark is 25%), and 5 are too large in size; the changes between them are 40% off (mark 50%), and 6 of 6 go the right way. This met our marks. r²SCAN+rVV10's surface energies with water, against 7 measured on powders: 62% off on average (our mark is 25%), and 0 are too large in size; the changes between them are 92% off (mark 50%), and 13 of 17 go the right way. This missed our marks. A search with twice the effort, from another seed, found a lower form, by over 0.02 J/m², in 3 of 34 films with an ending or moved ions that keep their phase. The largest gain was 0.09 J/m², or 8% of their mean surface energy. The records give the forms so found, but a film with no such start may have missed as much."], "members": [{"member": "n = 1", "note": "It lies on another cut of the crystal than the one that breaks the fewest bonds, on which it ended higher or left its phase. Like films may lie on either cut, and a difference between them can be mainly due to that.", "r²SCAN+rVV10": 0.628, "r²SCAN": 0.464, "PBEsol": 0.348, "LDA": 0.34, "one-shot HSE06": 0.376}, {"member": "n = 2", "note": "The bare film that its change counts from lies on another cut of the crystal, so that change includes rearranging the film from one cut to the other.", "r²SCAN+rVV10": -0.112, "r²SCAN": -0.198, "PBEsol": -0.233, "LDA": -0.393, "one-shot HSE06": -0.18}, {"member": "n = 4", "note": "The bare film that its change counts from lies on another cut of the crystal, so that change includes rearranging the film from one cut to the other. Some of its molecules are on no cation, and its levels depend on how those are turned, so they aren't compared.", "r²SCAN+rVV10": -0.837, "r²SCAN": -0.826, "PBEsol": -0.919, "LDA": -1.319, "one-shot HSE06": -0.694}, {"member": "n = 5", "note": "The bare film that its change counts from lies on another cut of the crystal, so that change includes rearranging the film from one cut to the other. Some of its molecules are on no cation, and its levels depend on how those are turned, so they aren't compared.", "r²SCAN+rVV10": -1.11, "r²SCAN": -1.053, "PBEsol": -1.221, "LDA": -1.785, "one-shot HSE06": -0.875}], "agreement": {"margin": 0.02, "all methods": {"on_each_member's_sign": {"agree": 4, "disagree": 0}, "on_each_pair's_order": {"agree": 6, "disagree": 0}}, "r²SCAN against r²SCAN+rVV10": {"on_each_member's_sign": {"agree": 4, "disagree": 0}, "on_each_pair's_order": {"agree": 6, "disagree": 0}, "mean_difference": -0.0455, "mean_absolute_difference_as_percent_of_the_mean_size": 11.8, "mean_absolute_difference_in_changes_between_members_as_percent_of_their_mean_size": 12.8}, "PBEsol against r²SCAN+rVV10": {"on_each_member's_sign": {"agree": 4, "disagree": 0}, "on_each_pair's_order": {"agree": 6, "disagree": 0}, "mean_difference": -0.149, "mean_absolute_difference_as_percent_of_the_mean_size": 22.1, "mean_absolute_difference_in_changes_between_members_as_percent_of_their_mean_size": 10.2}, "LDA against r²SCAN+rVV10": {"on_each_member's_sign": {"agree": 4, "disagree": 0}, "on_each_pair's_order": {"agree": 6, "disagree": 0}, "mean_difference": -0.431, "mean_absolute_difference_as_percent_of_the_mean_size": 64.2, "mean_absolute_difference_in_changes_between_members_as_percent_of_their_mean_size": 23.2}, "one-shot HSE06 against r²SCAN+rVV10": {"on_each_member's_sign": {"agree": 4, "disagree": 0}, "on_each_pair's_order": {"agree": 6, "disagree": 0}, "mean_difference": 0.0145, "mean_absolute_difference_as_percent_of_the_mean_size": 26.0, "mean_absolute_difference_in_changes_between_members_as_percent_of_their_mean_size": 28.2}}}, {"quantity": "the film's energy over the compound's usual crystal, against free H2O at 0 K, in meV per cation", "methods_and_checks": ["Single points, in VASP unless another code is named, on r²SCAN+rVV10 structures that the learned potential PET-MAD searched, at 0 K with static nuclei. One-shot HSE06 is HSE06's energy and levels on r²SCAN+rVV10's orbitals, without self-consistency. r²SCAN+rVV10's adsorption energies of water, with no vibrations, against 10 heats measured on oxides' powders: 39% off on average (our mark is 25%), and 10 are too large in size; the changes between them are 59% off (mark 50%), and 26 of 33 go the right way. This missed our marks. r²SCAN+rVV10's adsorption energies of water and ammonia, with no vibrations, against 6 from thermal desorption off single faces of TiO2 and MgO: 24% off on average (our mark is 25%), and 5 are too large in size; the changes between them are 40% off (mark 50%), and 6 of 6 go the right way. This met our marks. r²SCAN+rVV10's surface energies with water, against 7 measured on powders: 62% off on average (our mark is 25%), and 0 are too large in size; the changes between them are 92% off (mark 50%), and 13 of 17 go the right way. This missed our marks. A search with twice the effort, from another seed, found a lower form, by over 0.02 J/m², in 3 of 34 films with an ending or moved ions that keep their phase. The largest gain was 0.09 J/m², or 8% of their mean surface energy. The records give the forms so found, but a film with no such start may have missed as much."], "members": [{"member": "n = 1", "note": "It lies on another cut of the crystal than the one that breaks the fewest bonds, on which it ended higher or left its phase. Like films may lie on either cut, and a difference between them can be mainly due to that.", "r²SCAN+rVV10": 121.6, "r²SCAN": 89.8, "PBEsol": 67.4, "LDA": 65.8, "one-shot HSE06": 72.9}, {"member": "n = 2", "note": "The bare film that its change counts from lies on another cut of the crystal, so that change includes rearranging the film from one cut to the other.", "r²SCAN+rVV10": -21.7, "r²SCAN": -38.4, "PBEsol": -45.1, "LDA": -76.2, "one-shot HSE06": -34.8}, {"member": "n = 4", "note": "The bare film that its change counts from lies on another cut of the crystal, so that change includes rearranging the film from one cut to the other. Some of its molecules are on no cation, and its levels depend on how those are turned, so they aren't compared.", "r²SCAN+rVV10": -162.3, "r²SCAN": -160.0, "PBEsol": -178.1, "LDA": -255.6, "one-shot HSE06": -134.5}, {"member": "n = 5", "note": "The bare film that its change counts from lies on another cut of the crystal, so that change includes rearranging the film from one cut to the other. Some of its molecules are on no cation, and its levels depend on how those are turned, so they aren't compared.", "r²SCAN+rVV10": -215.0, "r²SCAN": -204.1, "PBEsol": -236.5, "LDA": -345.8, "one-shot HSE06": -169.6}], "agreement": {"margin": 3.0, "all methods": {"on_each_member's_sign": {"agree": 4, "disagree": 0}, "on_each_pair's_order": {"agree": 6, "disagree": 0}}, "r²SCAN against r²SCAN+rVV10": {"on_each_member's_sign": {"agree": 4, "disagree": 0}, "on_each_pair's_order": {"agree": 6, "disagree": 0}, "mean_difference": -8.82, "mean_absolute_difference_as_percent_of_the_mean_size": 11.9, "mean_absolute_difference_in_changes_between_members_as_percent_of_their_mean_size": 12.8}, "PBEsol against r²SCAN+rVV10": {"on_each_member's_sign": {"agree": 4, "disagree": 0}, "on_each_pair's_order": {"agree": 6, "disagree": 0}, "mean_difference": -28.7, "mean_absolute_difference_as_percent_of_the_mean_size": 22.1, "mean_absolute_difference_in_changes_between_members_as_percent_of_their_mean_size": 10.2}, "LDA against r²SCAN+rVV10": {"on_each_member's_sign": {"agree": 4, "disagree": 0}, "on_each_pair's_order": {"agree": 6, "disagree": 0}, "mean_difference": -83.6, "mean_absolute_difference_as_percent_of_the_mean_size": 64.2, "mean_absolute_difference_in_changes_between_members_as_percent_of_their_mean_size": 23.2}, "one-shot HSE06 against r²SCAN+rVV10": {"on_each_member's_sign": {"agree": 4, "disagree": 0}, "on_each_pair's_order": {"agree": 6, "disagree": 0}, "mean_difference": 2.85, "mean_absolute_difference_as_percent_of_the_mean_size": 25.9, "mean_absolute_difference_in_changes_between_members_as_percent_of_their_mean_size": 28.1}}}, {"quantity": "the film's gap, in eV", "methods_and_checks": ["Single points, in VASP unless another code is named, on r²SCAN+rVV10 structures that the learned potential PET-MAD searched, at 0 K with static nuclei. One-shot HSE06 is HSE06's energy and levels on r²SCAN+rVV10's orbitals, without self-consistency. The crystals' ionisation energies in HSE06, one-shot or self-consistent, against 9 from photoemission on oxides and GaN: 7% off on average (our mark is 10%), and 3 are too large in size; the changes between them are 71% off (mark 50%), and 24 of 27 go the right way. This missed our marks. A search with twice the effort, from another seed, found a lower form, by over 0.02 J/m², in 3 of 34 films with an ending or moved ions that keep their phase. The largest gain was 0.09 J/m², or 8% of their mean surface energy. The records give the forms so found, but a film with no such start may have missed as much. With hydrogen on the faces, the levels depend on which of several nearly tied arrangements is lowest. In 33 of our first 94 watered films with several forms, those within 0.1 eV of each other differed by over 0.5 eV in the vacuum's step, and by up to 1.9 eV, or 30% of an ionisation energy. One-shot gaps are wider than self-consistent ones by 10% in TiO2, 32% in CeO2, and within 5% of them in our other compounds that had both."], "members": [{"member": "n = 1", "note": "It lies on another cut of the crystal than the one that breaks the fewest bonds, on which it ended higher or left its phase. Like films may lie on either cut, and a difference between them can be mainly due to that.", "r²SCAN+rVV10": 2.83, "one-shot HSE06": 4.02}, {"member": "n = 2", "note": "The bare film that its change counts from lies on another cut of the crystal, so that change includes rearranging the film from one cut to the other.", "r²SCAN+rVV10": 3.27, "one-shot HSE06": 4.44}, {"member": "n = 4", "note": "The bare film that its change counts from lies on another cut of the crystal, so that change includes rearranging the film from one cut to the other. Some of its molecules are on no cation, and its levels depend on how those are turned, so they aren't compared."}, {"member": "n = 5", "note": "The bare film that its change counts from lies on another cut of the crystal, so that change includes rearranging the film from one cut to the other. Some of its molecules are on no cation, and its levels depend on how those are turned, so they aren't compared."}], "agreement": {"margin": 0.05, "one-shot HSE06 against r²SCAN+rVV10": {"on_each_member's_sign": {"agree": 2, "disagree": 0}, "on_each_pair's_order": {"agree": 1, "disagree": 0}, "mean_difference": 1.18, "mean_absolute_difference_as_percent_of_the_mean_size": 38.7, "mean_absolute_difference_in_changes_between_members_as_percent_of_their_mean_size": 4.5}}}, {"quantity": "the crystal's ionisation energy through the film's faces, as their mean, in eV", "methods_and_checks": ["Single points, in VASP unless another code is named, on r²SCAN+rVV10 structures that the learned potential PET-MAD searched, at 0 K with static nuclei. One-shot HSE06 is HSE06's energy and levels on r²SCAN+rVV10's orbitals, without self-consistency. The crystals' ionisation energies in HSE06, one-shot or self-consistent, against 9 from photoemission on oxides and GaN: 7% off on average (our mark is 10%), and 3 are too large in size; the changes between them are 71% off (mark 50%), and 24 of 27 go the right way. This missed our marks. A search with twice the effort, from another seed, found a lower form, by over 0.02 J/m², in 3 of 34 films with an ending or moved ions that keep their phase. The largest gain was 0.09 J/m², or 8% of their mean surface energy. The records give the forms so found, but a film with no such start may have missed as much. With hydrogen on the faces, the levels depend on which of several nearly tied arrangements is lowest. In 33 of our first 94 watered films with several forms, those within 0.1 eV of each other differed by over 0.5 eV in the vacuum's step, and by up to 1.9 eV, or 30% of an ionisation energy. One-shot gaps are wider than self-consistent ones by 10% in TiO2, 32% in CeO2, and within 5% of them in our other compounds that had both."], "members": [{"member": "n = 1", "note": "It lies on another cut of the crystal than the one that breaks the fewest bonds, on which it ended higher or left its phase. Like films may lie on either cut, and a difference between them can be mainly due to that.", "r²SCAN+rVV10": 7.59, "one-shot HSE06": 8.43}, {"member": "n = 2", "note": "The bare film that its change counts from lies on another cut of the crystal, so that change includes rearranging the film from one cut to the other.", "r²SCAN+rVV10": 7.02, "one-shot HSE06": 7.87}, {"member": "n = 4", "note": "The bare film that its change counts from lies on another cut of the crystal, so that change includes rearranging the film from one cut to the other. Some of its molecules are on no cation, and its levels depend on how those are turned, so they aren't compared."}, {"member": "n = 5", "note": "The bare film that its change counts from lies on another cut of the crystal, so that change includes rearranging the film from one cut to the other. Some of its molecules are on no cation, and its levels depend on how those are turned, so they aren't compared."}], "agreement": {"margin": 0.05, "one-shot HSE06 against r²SCAN+rVV10": {"on_each_member's_sign": {"agree": 2, "disagree": 0}, "on_each_pair's_order": {"agree": 1, "disagree": 0}, "mean_difference": 0.845, "mean_absolute_difference_as_percent_of_the_mean_size": 11.6, "mean_absolute_difference_in_changes_between_members_as_percent_of_their_mean_size": 1.8}}}, {"quantity": "the energy of the change from the bare film, against free H2O at 0 K, in eV for each (H2O taken up)", "methods_and_checks": ["Single points, in VASP unless another code is named, on r²SCAN+rVV10 structures that the learned potential PET-MAD searched, at 0 K with static nuclei. One-shot HSE06 is HSE06's energy and levels on r²SCAN+rVV10's orbitals, without self-consistency. r²SCAN+rVV10's adsorption energies of water, with no vibrations, against 10 heats measured on oxides' powders: 39% off on average (our mark is 25%), and 10 are too large in size; the changes between them are 59% off (mark 50%), and 26 of 33 go the right way. This missed our marks. r²SCAN+rVV10's adsorption energies of water and ammonia, with no vibrations, against 6 from thermal desorption off single faces of TiO2 and MgO: 24% off on average (our mark is 25%), and 5 are too large in size; the changes between them are 40% off (mark 50%), and 6 of 6 go the right way. This met our marks. r²SCAN+rVV10's surface energies with water, against 7 measured on powders: 62% off on average (our mark is 25%), and 0 are too large in size; the changes between them are 92% off (mark 50%), and 13 of 17 go the right way. This missed our marks. A search with twice the effort, from another seed, found a lower form, by over 0.02 J/m², in 3 of 34 films with an ending or moved ions that keep their phase. The largest gain was 0.09 J/m², or 8% of their mean surface energy. The records give the forms so found, but a film with no such start may have missed as much."], "members": [{"member": "n = 1", "note": "It lies on another cut of the crystal than the one that breaks the fewest bonds, on which it ended higher or left its phase. Like films may lie on either cut, and a difference between them can be mainly due to that.", "r²SCAN+rVV10": -2.245, "r²SCAN": -2.083, "PBEsol": -2.054, "LDA": -2.576, "one-shot HSE06": -1.841}, {"member": "n = 2", "note": "The bare film that its change counts from lies on another cut of the crystal, so that change includes rearranging the film from one cut to the other.", "r²SCAN+rVV10": -1.983, "r²SCAN": -1.811, "PBEsol": -1.702, "LDA": -2.14, "one-shot HSE06": -1.567}, {"member": "n = 4", "note": "The bare film that its change counts from lies on another cut of the crystal, so that change includes rearranging the film from one cut to the other. Some of its molecules are on no cation, and its levels depend on how those are turned, so they aren't compared.", "r²SCAN+rVV10": -1.413, "r²SCAN": -1.27, "PBEsol": -1.25, "LDA": -1.608, "one-shot HSE06": -1.082}, {"member": "n = 5", "note": "The bare film that its change counts from lies on another cut of the crystal, so that change includes rearranging the film from one cut to the other. Some of its molecules are on no cation, and its levels depend on how those are turned, so they aren't compared.", "r²SCAN+rVV10": -1.257, "r²SCAN": -1.122, "PBEsol": -1.14, "LDA": -1.503, "one-shot HSE06": -0.95}], "agreement": {"margin": 0.03, "all methods": {"on_each_member's_sign": {"agree": 4, "disagree": 0}, "on_each_pair's_order": {"agree": 6, "disagree": 0}}, "r²SCAN against r²SCAN+rVV10": {"on_each_member's_sign": {"agree": 4, "disagree": 0}, "on_each_pair's_order": {"agree": 6, "disagree": 0}, "mean_difference": 0.153, "mean_absolute_difference_as_percent_of_the_mean_size": 8.9, "mean_absolute_difference_in_changes_between_members_as_percent_of_their_mean_size": 3.7}, "PBEsol against r²SCAN+rVV10": {"on_each_member's_sign": {"agree": 4, "disagree": 0}, "on_each_pair's_order": {"agree": 6, "disagree": 0}, "mean_difference": 0.188, "mean_absolute_difference_as_percent_of_the_mean_size": 10.9, "mean_absolute_difference_in_changes_between_members_as_percent_of_their_mean_size": 14.7}, "LDA against r²SCAN+rVV10": {"on_each_member's_sign": {"agree": 4, "disagree": 0}, "on_each_pair's_order": {"agree": 6, "disagree": 0}, "mean_difference": -0.232, "mean_absolute_difference_as_percent_of_the_mean_size": 13.5, "mean_absolute_difference_in_changes_between_members_as_percent_of_their_mean_size": 16.2}, "one-shot HSE06 against r²SCAN+rVV10": {"on_each_member's_sign": {"agree": 4, "disagree": 0}, "on_each_pair's_order": {"agree": 6, "disagree": 0}, "mean_difference": 0.365, "mean_absolute_difference_as_percent_of_the_mean_size": 21.1, "mean_absolute_difference_in_changes_between_members_as_percent_of_their_mean_size": 11.3}}}, {"quantity": "the mean surface stress, in N/m", "methods_and_checks": ["Single points, in VASP unless another code is named, on r²SCAN+rVV10 structures that the learned potential PET-MAD searched, at 0 K with static nuclei. One-shot HSE06 is HSE06's energy and levels on r²SCAN+rVV10's orbitals, without self-consistency. It hasn't been checked against measurements. A search with twice the effort, from another seed, found a lower form, by over 0.02 J/m², in 3 of 34 films with an ending or moved ions that keep their phase. The largest gain was 0.09 J/m², or 8% of their mean surface energy. The records give the forms so found, but a film with no such start may have missed as much."], "members": [{"member": "n = 1", "note": "It lies on another cut of the crystal than the one that breaks the fewest bonds, on which it ended higher or left its phase. Like films may lie on either cut, and a difference between them can be mainly due to that.", "r²SCAN+rVV10": -1.32}, {"member": "n = 2", "note": "The bare film that its change counts from lies on another cut of the crystal, so that change includes rearranging the film from one cut to the other.", "r²SCAN+rVV10": -0.55}, {"member": "n = 4", "note": "The bare film that its change counts from lies on another cut of the crystal, so that change includes rearranging the film from one cut to the other. Some of its molecules are on no cation, and its levels depend on how those are turned, so they aren't compared.", "r²SCAN+rVV10": 0.29}, {"member": "n = 5", "note": "The bare film that its change counts from lies on another cut of the crystal, so that change includes rearranging the film from one cut to the other. Some of its molecules are on no cation, and its levels depend on how those are turned, so they aren't compared.", "r²SCAN+rVV10": -0.34}]}]}